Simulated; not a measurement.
{"formula": "Ca2Ir2O7", "space_group": "Fd-3m", "property": "orbital make-up of the electronic states", "method": {"name": "r²SCAN, with Löwdin's projections of the states", "program": "our DFT code", "known_error": "In our tests on 61 crystals, our DFT code and VASP agreed within 0.05 eV on a centre and 1 point on a share nine times in ten, but another choice of orbitals often changes a share by 10 to 60% of itself, and typically moves a centre by 0.1 eV, or by 0.3 for an early metal's d and 0.7 for a metal's p."}, "notes": ["Our DFT code projects the states on free atoms' orbitals, made orthogonal by Löwdin's method, and our own script averages over energy, so counts and shares are approximate.", "A shell's centre is the mean energy of the middle 80% of its filled states, over all its element's atoms, and its marks are the means around their 10% and 90% points. Its count includes its share of the bonds, so a formally empty shell has one too.", "What a shell has below the lowest energy that is counted, as in the 2s bands of N, O and F, is left out, so its count can be short.", "Energies are from the Fermi level, and states are counted down to −12 eV. A shell may have gaps between its marks, so its centre is a mean and needn't be a level. Weight in a distant band can pull a mark far out, and the centre too.", "Densities of states are of both spins, and are converged to about 5%, except beside narrow peaks and in dips. Those at the Fermi level are averaged over about 0.1 eV, so beside a steep edge they take in its tail.", "The rest of the states lies in shells that aren't named, such as most elements' outer s, or in no orbital, as between the atoms. Most metals' empty p shells aren't projected on, so their neighbours' counts and shares take in part of that weight.", "The empty d shell of Ca is projected on for the shares, and not for the counts.", "The d shell of Ca is wide enough to take in part of the neighbours' states, so its weight at the Fermi level can be too high.", "These states are calculated without spin–orbit coupling, which would split Ir 5d.", "The remaining notes are on the crystal's structure and ground state.", "Without a U, r²SCAN can turn an insulating oxide or halide with moments into a metal.", "r²SCAN can give a metal moments that are too large, or that the real one lacks, and can choose the wrong order."], "caution": "The crystal's structure or ground state is in some doubt; see the notes after the results.", "structure": {"origin_choice": 2, "cell": {"a": 10.189}, "sites": [["Ca", "16c", 0, 0, 0], ["Ir", "16d", 0.5, 0.5, 0.5], ["O", "8a", 0.125, 0.125, 0.125], ["O", "48f", 0.4279, 0.125, 0.125]], "relaxed_in": "r²SCAN", "starting_structure": "a calculated one from the Alexandria database"}, "values": {"filled_shells": {"Ir 5d": {"electrons_per_atom": 6.4, "centre_eV": -4.21, "lower_mark_eV": -7.8, "upper_mark_eV": -0.4}, "O 2p": {"electrons_per_atom": 5.0, "centre_eV": -3.56, "lower_mark_eV": -7.2, "upper_mark_eV": -0.6}}, "states_at_the_fermi_level_per_eV_per_atom": 0.44, "mean_states_per_eV_per_atom_in_ranges_from_the_fermi_level": {"−1.5 to 0 eV": 0.82, "−0.3 to 0 eV": 0.77, "0 to 0.3 eV": 0.42, "0 to 1.5 eV": 0.24}, "shares_at_the_fermi_level_percent": {"Ir 5d": 49, "O 2p": 47, "Ca 3d": 1, "the rest": 3}, "states_at_the_fermi_level_per_eV_per_atom_of_its_element": {"Ca 3d": 0.033, "Ir 5d": 1.19, "O 2p": 0.33}}, "ground_state": {"method": "r²SCAN", "program": "our DFT code", "energy_above_hull_meV_per_atom": 0, "magnetic_order": "ferromagnetic"}, "notes_on_the_results": {"notes": ["Within 1.5 eV of the Fermi level the density of states, per eV and atom and averaged over about 0.1 eV, is highest (1.04) at −0.30 eV. It stays above half of that from −1.18 to −0.08 eV. Within 1.5 eV of the Fermi level it is lowest (0.000) at the upper end of that range.", "The remaining notes are on the crystal's structure and ground state.", "The moments vanish in a run with spin–orbit coupling, so the magnetic order that is given may exist only without it."]}, "run_times": {"this_property": ["Our DFT code, r²SCAN single point with density of states, 4 runs (22 atoms, 11×11×11 k-mesh for the density of states, spin-polarised): from 73 s (6×6×6 k-mesh) to 2.5 min (9×9×9 k-mesh) on 16 vCPUs (AMD EPYC), summing to 7.4 min.", "Of these, the runs added for the analysis of the shells (methods run: r²SCAN) used 59 vCPU-minutes.", "Of these, the runs added for the analysis of the Fermi level (methods run: r²SCAN) used 59 vCPU-minutes.", "A calculation may also rest on runs that weren't added for it."]}}